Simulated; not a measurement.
{"formula": "SrV2O6", "space_group": "C2/m", "property": "Bader charges", "method": {"name": "r²SCAN, with Bader's analysis of the density", "program": "our DFT code", "known_error": "In our tests on over 100 crystals, our DFT code's and VASP's mean charges of an element differed by 0.01 e in the median, and by about 0.3 e at most, in perchlorates, where our DFT code's match a calculation with all the electrons."}, "notes": ["Sites are numbered by element in the order of the structure's list, and are given only where an element's atoms differ by 0.05 e or more.", "A Bader charge is not an oxidation state: in a salt it's usually smaller, and in an alloy it also counts how the atoms share the space.", "Our own script averages the atoms' charges, and gives any maximum of the density on a bond between two like atoms of a non-metal or metalloid to those atoms.", "The remaining notes are on the crystal's structure and ground state.", "In our tests on thirteen oxides of pentavalent V, the gap in r²SCAN was from 13% narrower than the measured one to 30% wider, and more often wider."], "structure": {"cell": {"a": 10.538, "b": 3.704, "c": 7.284, "beta": 103.29}, "sites": [["Sr", "2a", 0, 0, 0], ["V", "4i", 0.2357, 0, 0.6637], ["O", "4i", 0.0947, 0, 0.717], ["O", "4i", 0.2465, 0, 0.3983], ["O", "4i", 0.3529, 0, 0.8632]], "relaxed_in": "r²SCAN", "starting_structure": "a calculated one from the Open Quantum Materials Database"}, "values": {"mean_charges_e": {"Sr": 1.69, "V": 2.3, "O": -1.05}, "charges_of_unlike_sites_e": {"O1": -0.91, "O2": -1.16, "O3": -1.08}, "mean_basin_volumes_Å3": {"Sr": 17.1, "V": 7.2, "O": 17.4}}, "ground_state": {"method": "r²SCAN", "program": "our DFT code", "energy_above_hull_meV_per_atom": 18, "magnetic_order": "none"}, "notes_on_the_results": {"notes": ["The remaining notes are on the crystal's structure and ground state.", "The crystal lies 18 meV per atom above another structure of this formula, a measured one (COD 1540209) in space group Pnma."]}, "run_times": {"this_property": ["Our DFT code, r²SCAN single point with Bader charges (9 atoms, 300 k-points): 15 s on 4 vCPUs (AMD EPYC)."]}}